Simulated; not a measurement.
{"formula": "Sc5Ru3", "space_group": "P4/mmm", "property": "Bader charges", "method": {"name": "r²SCAN, with Bader's analysis of the density", "program": "our DFT code", "known_error": "In our tests on over 100 crystals, our DFT code's and VASP's mean charges of an element differed by 0.01 e in the median, and by about 0.3 e at most, in perchlorates, where our DFT code's match a calculation with all the electrons."}, "notes": ["Sites are numbered by element in the order of the structure's list, and are given only where an element's atoms differ by 0.05 e or more.", "A Bader charge is not an oxidation state: in a salt it's usually smaller, and in an alloy it also counts how the atoms share the space.", "Our own script averages the atoms' charges, and gives any maximum of the density on a bond between two like atoms of a non-metal or metalloid to those atoms.", "Electrons between the atoms, as in an electride, count as an atom's unless the density has a maximum there."], "structure": {"cell": {"a": 3.236, "c": 14.445}, "sites": [["Sc", "1a", 0, 0, 0], ["Sc", "2g", 0, 0, 0.2124], ["Sc", "2h", 0.5, 0.5, 0.3951], ["Ru", "1b", 0, 0, 0.5], ["Ru", "2h", 0.5, 0.5, 0.1148]], "relaxed_in": "r²SCAN", "starting_structure": "a calculated one from the Alexandria database"}, "values": {"mean_charges_e": {"Sc": 1.34, "Ru": -2.24}, "charges_of_unlike_sites_e": {"Sc1": 1.51, "Sc2": 1.3, "Sc3": 1.31, "Ru1": -2.56, "Ru2": -2.08}, "mean_basin_volumes_Å3": {"Sc": 12.8, "Ru": 29.2}}, "ground_state": {"method": "r²SCAN", "program": "our DFT code", "energy_above_hull_meV_per_atom": 1, "magnetic_order": "none"}, "run_times": {"this_property": ["Our DFT code, r²SCAN single point with Bader charges (8 atoms, 576 k-points): 23 s on 4 vCPUs (AMD EPYC)."]}}